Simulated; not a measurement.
{"formula": "Fe2P", "space_group": "P-62m", "property": "relaxed structure and ground state", "method": {"name": "r²SCAN+D4", "program": "dft", "in_general": "The crystal is relaxed with density functional theory in a plane-wave PAW code, using r²SCAN+D4, with spin. That is r²SCAN, a meta-GGA functional, with the D4 correction for dispersion forces. DFT starts from a learned potential's guess (PET-MAD or PET-OMat) where that lies near the starting structure, and from the starting structure too where the guess goes far. A few collinear magnetic orders are tried wherever a moment survives, and the relaxation keeps the starting symmetry unless such an order lowers it. All this is at 0 K, for perfectly ordered crystals, without zero-point energy, spin–orbit coupling or a Hubbard U. D4 adds an attraction between pairs of atoms, whose strength goes by their elements, their numbers of neighbours and their estimated charges, and a term for triples. For many elements the pairs' strength can change abruptly with the number of neighbours, which put steps of up to 40 meV per atom in the energies of their measured crystals as we scaled the cells. Such steps turned up with Be, Na, Mg, K, Ca, Cr, Mn, Fe, Co, Ni, Rb, Sr, Tc, Ru, Pd, In, Sn, Cs, Ba, Eu, Re, Os, Tl and Pb, though seldom with some of them. Smaller ones, of up to about 7 meV per atom, also turned up with some of the other elements, most often Mo and W.", "caveats": ["In our tests, without D4, r²SCAN made most magnetic metals' net moments too large, a few by over half. A weak moment can be several times too large, and even a large one may not be real.", "r²SCAN puts the magnetic metals Cr, Fe and Co too low in energy beside many of their compounds, so one that has been made can seem unstable, most of all where that element is among its competing phases. In our tests, the formation energies of CoSb, Co₂P, Zr₂Co, HfCo₂, FeGe, FeSi and Cr₃Si lay about 0.1 to 0.2 eV per atom above measured ones, but those of Pt's alloys with Cr or Fe (CrPt₃, FePt, FePt₃ and Fe₃Pt) lay about as far below."]}, "notes": ["r²SCAN puts the magnetic metals Cr, Fe and Co too low in energy beside many of their compounds, so one that has been made can seem unstable, most of all where that element is among its competing phases. In our tests, the formation energies of CoSb, Co₂P, Zr₂Co, HfCo₂, FeGe, FeSi and Cr₃Si lay about 0.1 to 0.2 eV per atom above measured ones, but those of Pt's alloys with Cr or Fe (CrPt₃, FePt, FePt₃ and Fe₃Pt) lay about as far below.", "In our tests, without D4, r²SCAN made most magnetic metals' net moments too large, a few by over half. A weak moment can be several times too large, and even a large one may not be real.", "The dispersion term of r²SCAN+D4 can change abruptly with an atom's number of neighbours. As we scaled measured crystals' cells, this put steps of up to 39 meV per atom in the energies of some with Fe. We didn't check this crystal or its elements' references for such a step. One could make its cell and energy wrong."], "caution": "Some of these results are doubtful; see the notes after them.", "structure": {"cell": {"a": 5.768, "c": 3.392}, "sites": [["Fe", "3f", 0.413, 0, 0], ["Fe", "3g", 0.743, 0, 0.5], ["P", "1a", 0, 0, 0], ["P", "2d", "1/3", "2/3", 0.5]], "relaxed_in": "r²SCAN+D4", "starting_structure": "a measured one from the Crystallography Open Database", "before_relaxation": {"space_group": "P-62m", "cell": {"a": 5.868, "c": 3.458}, "sites": [["Fe", "3f", 0.404, 0, 0], ["Fe", "3g", 0.745, 0, 0.5], ["P", "1a", 0, 0, 0], ["P", "2d", "1/3", "2/3", 0.5]]}}, "values": {"volume_Å3_per_atom": 10.86, "density_g_per_cm3": 7.27, "formation_energy_eV_per_atom": -0.341, "band_gap_eV": 0.0, "magnetic_order": "ferromagnetic", "net_spin_moment_μB_per_formula_unit": 3.12, "largest_atomic_spin_moment_μB": 2.44}, "measured": ["Measured at 295 K: a = 5.868 Å and c = 3.458 Å (Fujii et al., Journal of the Physical Society of Japan, 1979; COD 9012615). The relaxed volume is 5.2% smaller. In the measured cell, the relaxed fractional coordinates put every atom within 0.06 Å of its measured place."], "notes_on_the_results": {"notes": ["Relaxed Fe₂P: space group P-62m, 9 atoms in the primitive cell, 10.86 Å³ per atom, 7.27 g/cm³", "Neighbours: Fe1 has 5 P (1 at 2.38 and 4 at 2.43 Å) and 6 Fe (2 at 2.55 and 4 at 2.69 Å). Fe2 has 4 P (2 at 2.18 and 2 at 2.25 Å) and 8 Fe (2 at 2.55, 2 at 2.57 and 4 at 2.69 Å) [FeP₄ tetrahedron, angles 98 to 115°]. P1 has 9 Fe (6 at 2.25 and 3 at 2.38 Å) [PFe₉ tricapped trigonal prism]. P2 has 9 Fe (3 at 2.18 and 6 at 2.43 Å) [PFe₉ tricapped trigonal prism].", "Formation energy: −0.341 eV per atom, from ferromagnetic bcc Fe (space group Im-3m) and black P (space group Cmce; measured enthalpies usually start from red P or else from white P, which lies higher).", "Magnetism: ferromagnetic, with a net moment of 3.12 μB per formula unit (μ₀M = 1.117 T). The moments within atomic spheres, whose radii are about 0.4 of each atom's shortest bond and so grow with it, are Fe1 2.44, Fe2 0.84, P1 −0.05, P2 −0.05 μB.", "This is the lowest state found from 15 collinear starts. On the structure relaxed from parallel spins, rougher runs with fewer k-points give the states these energies in meV per Fe, by the share of pairs that are opposed: parallel, 0; none of Fe1–Fe2 at 2.55 Å, 2/3 of Fe2–Fe2 at 2.57 Å, none of Fe1–Fe1 at 3.39 Å and none at 4.13 Å, +50; none of Fe1–Fe2 at 2.55 Å, 2/3 of Fe2–Fe2 at 2.57 Å, none of Fe1–Fe1 at 3.39 Å and 2/3 at 4.13 Å, +56; all of Fe1–Fe2 at 2.55 Å, none of Fe2–Fe2 at 2.57 Å, none of Fe1–Fe1 at 3.39 Å and none at 4.13 Å, +155. With each relaxed and with the full k-points, the best other state lies 40 meV per Fe higher. The list leaves out further states, from +83 up.", "By our own fit to the orders' energies, the couplings compete. So a non-collinear order, which this search leaves out, may be lower.", "Band gap (r²SCAN+D4): none, so it is a metal. The density of states at the Fermi level, averaged over about 0.1 eV, is 0.43 per eV per atom. Its spin polarisation is 65%, in favour of the minority spin."], "on_the_method": {"caveats": ["By our own fit to the orders' energies, the couplings compete. So a non-collinear order, which this search leaves out, may be lower."]}}, "run_times": {"this_calculation": ["r²SCAN+D4 single point, 13 runs (9 atoms): from 7 s (112 k-points, spin-polarised) to 51 s (1,215 k-points, spin-polarised) on 4 vCPUs, summing to 5.7 min.", "r²SCAN+D4 single point, 5 runs (spin-polarised): from 7 s (18 atoms, 180 k-points, light settings) to 33 s (9 atoms, 924 k-points) on 16 vCPUs, summing to 1.8 min.", "r²SCAN+D4 relaxation, 5 runs (spin-polarised): from 14 s (9 atoms, 539 k-points, 6 steps) to 65 s (18 atoms, 210 k-points, 7 steps) on 16 vCPUs, summing to 2.6 min.", "r²SCAN+D4 single point, 3 runs (spin-polarised, light settings): from 77 s (9 atoms, 396 k-points) to 2.6 min (18 atoms, 198 k-points) on 16 vCPUs, summing to 6.1 min.", "r²SCAN+D4 single point with band energies (9 atoms, 1,215 k-points, bands at 204 k-points, spin-polarised): 24 s on 16 vCPUs (Intel Xeon).", "Together these used 3.3 vCPU-hours."]}}